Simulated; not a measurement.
{"material": "amorphous SiO₂/largely crystalline HfO₂ with an oxide layer of 50% Li and 50% Sr", "family": "dipole layers between amorphous silica and largely crystalline hafnia", "design": {"dopant": "Sr", "codopant": "Li", "share": 50}, "added_cations_1e14_per_cm2": {"Li": 3.63, "Sr": 3.63}, "method": "Learned potentials made this structure. NEP89 quenched the two films, and PET-MAD relaxed them, and then, with every mass set to 25 u, melted the middle of the stack at 5000 K, held it at 3200 K for 4.5 ps, cooled it to 1400 K in 9 ps and then to 100 K, and relaxed it. r²SCAN at 500 eV (PAW, Γ point, dipole correction) then relaxed it for up to 12 steps, towards 0.12 eV/Å. Atoms tagged 0 stayed where the potentials put them, and those tagged 2 moved as one body. The undoped stacks' and crystalline oxides' values were calculated beforehand in the DFT code, with the same PAW files. A threshold shift is the vacuum step of a blank, which is the same stack with a layer of HfO₂, less this stack's.", "check_against_measurements": "This method missed its check: for six elements, differences between mean shifts were 0.32 V off, where 0.25 was allowed and predicting no change gives 0.44. That supports a large change's direction, and not its size. The other quantities are unchecked. No measured shift was compared for Li. Measured with Sr alone, in other stacks: the most negative of five caps of unknown dose (Kirsch et al., Applied Physics Letters, 2008), whose shifts were 0.25 to 0.6 V in size (Sivasubramani et al., VLSI Symposium 2007).", "limits": "There is no silicon channel, gate metal or fixed charge, and the layer was put at the interface by hand. The potentials have no explicit long-range electrostatics. PET-MAD's energies favour large dipoles more than r²SCAN's do, so it probably exaggerates differences between layers. The slab's free faces can set its gap. The melt's height is fixed by an assumed volume for each oxide, which the added thickness mostly repeats.", "note": "This is one small glass. Its step scatters from glass to glass by 0.6 to 1.2 V, depending on the layer, so only the mean of many is a prediction. A state's shares are as the DFT code divides it among the atoms, and another division would give other shares.", "zero_of_the_shifts": "The blank only adds HfO₂ to HfO₂, which should shift nothing, yet its vacuum step lies 0.26 ± 0.05 V from that of the stack with no layer, for an unknown cause. So the zero of these shifts is unsure by about that much, and those from the blank were mostly more negative than the measured ones.", "threshold_shift_of_all_cells_V": {"mean": -0.884, "standard_error": 0.082, "cells": 128, "mean_from_the_stack_with_no_layer": -0.619}, "r2SCAN": {"vacuum_step_hafnia_less_silica_eV": -0.694, "slab_gap_eV": 3.832, "highest_filled_state_shares": {"O": 0.94, "Si": 0.05, "Hf": 0.0, "Li": 0.0, "Sr": 0.01}, "lowest_empty_state_shares": {"O": 0.5, "Si": 0.05, "Hf": 0.32, "Li": 0.08, "Sr": 0.06}, "threshold_shift_V": -1.161, "largest_force_left_eV_per_angstrom": 0.074, "dopants": {"Li": {"effective_coordination_number": 3.0, "oxygen_bond_angstrom": 1.897, "share_of_its_oxygens_on_Si": 0.58, "share_of_its_oxygens_on_Hf": 0.5}, "Sr": {"effective_coordination_number": 5.11, "oxygen_bond_angstrom": 2.505, "share_of_its_oxygens_on_Si": 0.5, "share_of_its_oxygens_on_Hf": 0.55}}, "Si_O_Si_bridges": 44, "oxygens_on_one_Si": 8, "O_O_bonds": 0}, "structure_from_the_learned_potentials": {"cell_angstrom": [10.5, 10.5, 28.0], "elements": "O O O O O O O O O O Si O O Si O Si O Si Si Si O O Si O Si Si O O O O O O O O O Si Si Si Si O O O O Si Si Si Si O O O O O O Si O Si Si Si O Si Si O O O Si O O O O O O O Hf O O Hf O O O Hf Hf O Hf O Hf Hf Hf Hf O Hf O O Hf O O O Hf Hf Hf O O O O O O O O O O O O Hf Hf O Hf Hf O O O Hf O O Hf O O O O O Hf O O O O O O Hf O O Hf O O O O Hf Li O O O Li Sr Sr Sr O O Sr O Li Li", "tags": "00000010100110011001011100111000000101111111001101010010101110101011111111121122221111221121212211222221111222121122121111112121212212212211222211111111111111", "positions_angstrom": [[5.554, 1.892, 6.096], [6.562, 4.452, 5.588], [10.26, 9.547, 7.533], [0.335, 1.472, 8.652], [4.855, 10.169, 7.46], [3.696, 0.195, 5.12], [9.477, 2.492, 11.317], [0.95, 10.071, 5.207], [10.173, 8.324, 12.276], [6.982, 8.707, 7.561], [5.445, 3.518, 6.39], [2.776, 9.189, 12.438], [7.057, 1.632, 10.802], [2.313, 3.588, 6.024], [0.058, 5.784, 7.799], [4.331, 6.387, 9.497], [4.046, 7.28, 13.512], [0.138, 5.9, 6.184], [1.889, 1.726, 8.256], [3.892, 10.251, 13.038], [4.656, 7.613, 8.366], [2.813, 5.975, 8.988], [2.482, 7.789, 13.218], [7.989, 3.857, 9.636], [2.177, 0.62, 5.58], [10.296, 10.442, 8.862], [4.656, 4.911, 13.356], [1.47, 2.355, 11.805], [7.46, 3.975, 12.206], [8.821, 9.131, 5.503], [3.919, 3.954, 5.932], [5.776, 3.847, 7.98], [0.394, 7.495, 5.835], [2.238, 0.575, 7.188], [6.264, 9.827, 5.32], [7.477, 0.12, 10.177], [7.304, 8.705, 5.948], [2.922, 2.188, 11.094], [1.128, 5.668, 9.155], [1.574, 6.623, 12.432], [8.652, 0.29, 9.079], [5.83, 5.626, 9.602], [5.528, 10.168, 13.084], [4.939, 6.254, 12.549], [7.601, 5.665, 6.03], [6.919, 4.729, 8.784], [9.928, 9.791, 11.686], [3.606, 1.064, 12.138], [7.612, 5.646, 7.653], [4.28, 6.71, 11.102], [9.173, 5.46, 5.584], [10.369, 0.461, 12.715], [2.057, 3.175, 7.571], [10.387, 9.056, 5.991], [0.265, 9.865, 10.279], [5.102, 0.3, 5.976], [7.931, 5.516, 12.802], [5.566, 8.991, 8.326], [0.908, 4.296, 9.854], [0.079, 2.127, 12.546], [7.98, 2.983, 11.018], [7.103, 7.134, 5.493], [6.608, 6.498, 12.515], [1.957, 2.213, 5.158], [0.13, 6.86, 11.66], [1.336, 4.87, 5.674], [6.166, 9.749, 9.717], [9.301, 5.927, 11.959], [3.931, 3.374, 11.134], [0.488, 6.898, 10.092], [2.732, 1.512, 9.604], [8.28, 9.879, 11.427], [4.528, 2.706, 17.218], [10.366, 2.89, 13.905], [8.546, 6.918, 19.263], [1.256, 7.124, 21.348], [6.281, 6.642, 17.26], [8.133, 4.328, 18.925], [8.256, 5.758, 22.824], [10.006, 4.459, 22.452], [4.758, 1.875, 21.351], [4.758, 5.756, 22.82], [9.9, 5.302, 18.7], [5.929, 9.352, 16.873], [1.173, 2.794, 17.499], [10.083, 8.127, 18.547], [6.504, 9.708, 22.45], [6.509, 4.462, 22.451], [4.522, 4.233, 18.763], [6.566, 0.002, 18.697], [6.505, 8.235, 21.058], [1.213, 4.297, 18.847], [1.255, 1.873, 21.352], [3.054, 9.153, 17.332], [1.255, 8.564, 22.873], [8.254, 0.506, 22.827], [5.827, 0.056, 15.255], [9.955, 0.415, 18.717], [10.004, 9.71, 22.451], [3.007, 2.985, 21.066], [10.006, 2.985, 21.064], [8.253, 8.565, 22.87], [4.76, 3.315, 22.877], [3.706, 10.325, 14.653], [9.983, 6.63, 17.205], [4.676, 6.736, 19.297], [3.323, 6.504, 17.1], [4.753, 0.506, 22.823], [10.006, 8.235, 21.061], [3.006, 8.236, 21.061], [4.822, 9.443, 19.156], [8.256, 7.123, 21.345], [2.906, 5.477, 18.714], [4.863, 1.469, 18.841], [4.755, 7.124, 21.346], [3.007, 4.459, 22.453], [1.03, 9.646, 19.011], [1.257, 5.754, 22.821], [7.189, 1.036, 16.956], [6.293, 5.293, 18.682], [1.137, 6.862, 19.234], [9.878, 9.386, 16.994], [4.646, 7.966, 17.671], [1.13, 1.707, 19.209], [8.257, 3.316, 22.877], [5.177, 1.983, 15.437], [10.003, 5.706, 20.865], [6.402, 3.716, 17.198], [8.256, 1.873, 21.352], [10.045, 1.516, 17.028], [1.255, 3.313, 22.88], [2.998, 0.457, 20.866], [8.263, 1.687, 19.204], [3.006, 5.708, 20.866], [10.002, 0.457, 20.867], [2.984, 0.002, 18.759], [4.756, 8.564, 22.874], [6.503, 0.458, 20.866], [8.176, 2.803, 17.523], [2.728, 1.363, 17.226], [1.253, 0.505, 22.825], [6.508, 5.708, 20.863], [6.509, 2.986, 21.063], [3.004, 9.711, 22.451], [9.586, 4.22, 14.894], [1.796, 7.831, 14.645], [2.814, 3.853, 16.796], [8.37, 9.588, 19.005], [7.172, 9.384, 12.944], [1.513, 9.901, 15.661], [5.305, 2.74, 12.921], [8.088, 7.498, 15.825], [9.869, 3.941, 17.007], [7.581, 9.793, 14.714], [2.847, 5.509, 14.979], [8.282, 5.481, 14.349], [8.712, 0.083, 16.0], [10.202, 3.118, 9.55]]}, "structure_after_r2SCAN": {"cell_angstrom": [10.5, 10.5, 28.0], "elements": "O O O O O O O O O O Si O O Si O Si O Si Si Si O O Si O Si Si O O O O O O O O O Si Si Si Si O O O O Si Si Si Si O O O O O O Si O Si Si Si O Si Si O O O Si O O O O O O O Hf O O Hf O O O Hf Hf O Hf O Hf Hf Hf Hf O Hf O O Hf O O O Hf Hf Hf O O O O O O O O O O O O Hf Hf O Hf Hf O O O Hf O O Hf O O O O O Hf O O O O O O Hf O O Hf O O O O Hf Li O O O Li Sr Sr Sr O O Sr O Li Li", "tags": "00000010100110011001011100111000000101111111001101010010101110101011111111121122221111221121212211222221111222121122121111112121212212212211222211111111111111", "positions_angstrom": [[5.554, 1.892, 6.096], [6.562, 4.452, 5.588], [10.26, 9.547, 7.533], [0.335, 1.472, 8.652], [4.855, 10.169, 7.46], [3.696, 0.195, 5.12], [9.406, 2.427, 11.328], [0.95, 10.071, 5.207], [10.142, 8.225, 12.234], [6.982, 8.707, 7.561], [5.445, 3.518, 6.39], [2.61, 8.898, 12.256], [7.011, 1.567, 10.766], [2.313, 3.588, 6.024], [0.058, 5.784, 7.799], [4.312, 6.372, 9.469], [3.917, 7.057, 13.487], [0.138, 5.9, 6.184], [1.889, 1.726, 8.256], [3.677, 9.989, 12.89], [4.656, 7.613, 8.366], [2.796, 5.971, 8.939], [2.367, 7.529, 13.118], [7.978, 3.802, 9.595], [2.177, 0.62, 5.58], [10.296, 10.442, 8.862], [4.633, 4.714, 13.268], [1.377, 2.318, 11.757], [7.342, 3.902, 12.117], [8.821, 9.131, 5.503], [3.919, 3.954, 5.932], [5.776, 3.847, 7.98], [0.394, 7.495, 5.835], [2.238, 0.575, 7.188], [6.264, 9.827, 5.32], [7.472, 0.072, 10.156], [7.304, 8.705, 5.948], [2.841, 2.065, 11.098], [1.118, 5.666, 9.137], [1.47, 6.365, 12.301], [8.648, 0.288, 9.069], [5.826, 5.626, 9.589], [5.306, 9.911, 12.882], [4.86, 6.096, 12.517], [7.601, 5.665, 6.03], [6.919, 4.729, 8.784], [9.89, 9.702, 11.666], [3.378, 0.873, 12.12], [7.612, 5.646, 7.653], [4.215, 6.606, 11.079], [9.173, 5.46, 5.584], [10.312, 0.373, 12.715], [2.057, 3.175, 7.571], [10.387, 9.056, 5.991], [0.242, 9.846, 10.276], [5.102, 0.3, 5.976], [7.83, 5.418, 12.714], [5.566, 8.991, 8.326], [0.899, 4.3, 9.852], [0.017, 2.042, 12.541], [7.922, 2.918, 10.97], [7.103, 7.134, 5.493], [6.518, 6.428, 12.485], [1.957, 2.213, 5.158], [0.039, 6.752, 11.584], [1.336, 4.87, 5.674], [6.158, 9.71, 9.716], [9.171, 5.864, 11.846], [3.907, 3.197, 11.148], [0.423, 6.895, 10.028], [2.706, 1.436, 9.591], [8.249, 9.796, 11.393], [4.056, 2.198, 16.976], [10.338, 2.807, 13.905], [8.1, 6.368, 18.996], [0.792, 6.541, 21.083], [5.824, 6.095, 17.009], [7.675, 3.782, 18.704], [7.792, 5.175, 22.559], [9.543, 3.876, 22.188], [4.295, 1.292, 21.086], [4.295, 5.172, 22.555], [9.444, 4.761, 18.458], [5.536, 8.801, 16.602], [0.724, 2.284, 17.219], [9.666, 7.586, 18.288], [6.041, 9.124, 22.185], [6.045, 3.879, 22.186], [4.053, 3.689, 18.495], [6.13, -0.557, 18.454], [6.041, 7.652, 20.793], [0.775, 3.761, 18.573], [0.792, 1.29, 21.087], [2.626, 8.646, 17.069], [0.791, 7.981, 22.608], [7.79, -0.078, 22.562], [5.545, -0.37, 15.081], [9.523, -0.127, 18.446], [9.54, 9.126, 22.186], [2.543, 2.401, 20.802], [9.543, 2.402, 20.8], [7.789, 7.981, 22.605], [4.296, 2.732, 22.612], [3.454, 9.896, 14.492], [9.549, 6.099, 16.96], [4.2, 6.188, 19.02], [2.875, 5.976, 16.816], [4.289, -0.078, 22.558], [9.543, 7.651, 20.796], [2.542, 7.653, 20.796], [4.394, 8.874, 18.897], [7.792, 6.54, 21.081], [2.449, 4.954, 18.431], [4.414, 0.908, 18.568], [4.292, 6.54, 21.081], [2.544, 3.876, 22.188], [0.606, 9.11, 18.772], [0.793, 5.171, 22.556], [6.751, 0.513, 16.708], [5.834, 4.751, 18.429], [0.692, 6.303, 18.976], [9.481, 8.885, 16.76], [4.206, 7.43, 17.39], [0.65, 1.178, 18.931], [7.793, 2.733, 22.612], [4.818, 1.568, 15.213], [9.54, 5.123, 20.6], [5.957, 3.195, 16.973], [7.793, 1.289, 21.088], [9.595, 0.992, 16.746], [0.792, 2.73, 22.615], [2.535, -0.126, 20.601], [7.803, 1.12, 18.945], [2.542, 5.125, 20.602], [9.538, -0.126, 20.602], [2.56, -0.54, 18.502], [4.292, 7.98, 22.609], [6.04, -0.126, 20.602], [7.715, 2.289, 17.299], [2.284, 0.852, 16.983], [0.789, -0.079, 22.56], [6.044, 5.124, 20.598], [6.045, 2.403, 20.798], [2.541, 9.127, 22.186], [9.393, 4.061, 14.928], [1.6, 7.492, 14.497], [2.358, 3.34, 16.49], [7.921, 9.027, 18.723], [6.928, 9.023, 12.73], [1.146, 9.536, 15.417], [5.268, 2.497, 12.896], [7.608, 7.158, 15.714], [9.399, 3.42, 16.802], [7.296, 9.381, 14.508], [2.483, 5.024, 14.654], [8.177, 5.294, 14.244], [8.411, -0.354, 15.775], [10.199, 3.099, 9.588]]}, "run_times": ["melt and quench of 2 cells with the learned potential PET-MAD, 64 runs (158 atoms): 2,682 to 5,552 s each on 4 vCPUs (AMD EPYC, Intel Xeon).", "r²SCAN relaxation, 128 runs (158 atoms): 75 to 1,528 s each on 16 vCPUs (AMD EPYC, Intel Xeon).", "HSE06 single point, 4 runs (158 atoms): 374 to 922 s each on 16 vCPUs (AMD EPYC, Intel Xeon)."]}